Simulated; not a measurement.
{"formula": "NH4ScAs2O7", "space_group": "P2_1/c", "property": "doping limits", "method": {"name": "r²SCAN supercells of the charged native defects, at one k-point, corrected for their size, and set against HSE06's band edges", "program": "VASP 6.6.1, with our DFT code for the band edges and the permittivity, and pydefect 0.10.1 for the correction", "known_error": "Where two crystals' limits differed by 0.75 eV or more, the one with the lower value had reached the higher measured carrier density in 26 of 26 p-type pairs, mostly against three oxides, and 36 of 47 n-type ones, and in wide gaps the limits can be too hopeful by 0.7 eV or more."}, "notes": ["A limit is the Fermi level at which the first of these native defects costs nothing, and says nothing of whether a dopant dissolves or is shallow.", "The remaining notes are on the crystal's structure and ground state.", "The gap in r²SCAN is typically 20 to 30% too narrow, by our tests."], "caution": "Some of these results are doubtful; see the notes after them.", "structure": {"cell": {"a": 7.826, "b": 10.795, "c": 8.851, "beta": 107.8}, "sites": [["N", "4e", 0.1793, 0.1552, 0.0542], ["H", "4e", 0.1075, 0.1221, 0.1264], ["H", "4e", 0.0989, 0.2122, -0.0314], ["H", "4e", 0.2113, 0.08, -0.0023], ["H", "4e", 0.2967, 0.1964, 0.1214], ["Sc", "4e", 0.238, 0.6055, 0.2591], ["As", "4e", 0.1321, 0.5937, 0.8298], ["As", "4e", 0.4411, 0.6332, 0.6915], ["O", "4e", 0.0054, 0.5153, 0.2749], ["O", "4e", 0.0822, 0.7315, 0.741], ["O", "4e", 0.1467, 0.5964, 0.019], ["O", "4e", 0.306, 0.6121, 0.5075], ["O", "4e", 0.3435, 0.5493, 0.8156], ["O", "4e", 0.3582, 0.0691, 0.776], ["O", "4e", 0.4591, 0.7199, 0.2565]], "relaxed_in": "r²SCAN", "starting_structure": "a measured one from the Crystallography Open Database"}, "values": {"host_band_gap_eV": 5.89, "p_type_limit_above_valence_band_eV": null, "n_type_limit_below_conduction_band_eV": null, "growth_for_these_limits": "the only one that competing phases leave", "are_only_lower_bounds": true}, "ground_state": {"method": "r²SCAN", "program": "our DFT code", "energy_above_hull_meV_per_atom": 20, "magnetic_order": "none"}, "notes_on_the_results": {"notes": ["The perfect crystal gains by a distortion that a defect or a carrier set off in another calculation, so it is probably unstable at 0 K, and these numbers are for the undistorted form.", "The limits are from vacancies of N, H, Sc, As and O; the vacancies of whole As₂O₇ and NH₄ ions; interstitial N, H, Sc, As and O; the antisites O on N, O on H, O on Sc, O on As, N on H, N on Sc, H on O, H on N, Sc on O, Sc on N, As on O, As on H, As on Sc, N on O, H on Sc, H on As and Sc on As. Of the sites of H and O, only three each were calculated. Net charges are in brackets, with any spin. With its electrons paired, each is taken at its usual charges, or, if it has none, at growing charges of both signs, up to one that is too great for it, and beyond 4 only as far as its ions' full charges lead. Unpaired electrons are tried where one of those states has a level for them. A listed state needn't be the defect's stable one anywhere in the gap, and at a high charge may include carriers that the host traps beside it. No molecular ion was calculated as an interstitial. The supercell has 120 atoms, and its images lie 9.9 Å apart. There, at one mean-value k-point, away from Γ, VASP relaxed 260 defect structures with PBEsol, and then, with r²SCAN, each defect's best at each charge that it held. A relaxation stops, often at its first step in the second functional, once it is predicted to gain under 4 meV more in the first or 8 meV in the second, and that gain is counted. One that runs out of steps may have up to 50 meV left. The size correction (after Kumagai and Oba) uses a static permittivity of 7.8 to 8.7 by axis.", "Aligned by the mean electrostatic potential, HSE06's valence-band top lies 0.80 eV below r²SCAN's, and its conduction-band bottom 0.44 eV above r²SCAN's, whose gap is 4.64 eV with the supercell's settings. HSE06 can make a gap this wide too narrow, and both limits too hopeful. In our tests the limits were up to 0.7 eV too hopeful in main-group oxides and nitrides, and the gaps fell shortest in salts, while those of titanates and a tantalate were about right. The chemical potentials are bounded by the crystal's competing phases, calculated in our DFT code with r²SCAN at 0 K, and by H₂, N₂ and O₂ at 1000 K and 1 bar, with free energies from CODATA and the NIST-JANAF tables. Any lower form of its own formula is ignored. These energies put the crystal 19 meV per atom above its competing phases of other formulas, which is within the functional's error, so it is taken as level with them, which narrows the chemical potentials' range or fixes them.", "p-type limit: not settled, since the whole cell rearranged around one form of interstitial H (+) and O on N (+), which might pin first. The structures that did settle put it at 2.30 eV or more, counted from the valence-band top into the gap. With the Fermi level at that value, interstitial H (+) costs nothing. This is with chemical potentials, counted from the elements at 0 K, of 0.00 eV for N, −0.58 eV for H, −6.76 eV for Sc, −0.19 eV for As and −1.98 eV for O, in equilibrium with solid As₂O₃ from the Materials Project, solid H₂O from the Materials Project, solid Sc(OH)₃ from the Materials Project and solid ScAsO₄·H₂O (structure by analogy). By these energies the crystal can't form from H₂, N₂ and O₂ at 1000 K and 1 bar (−0.71 eV for H, −1.03 eV for N and −1.10 eV for O). The limit depends on how stable solid ScAsO₄·H₂O really is, for which only a predicted structure was used.", "In that growth, with the Fermi level at the valence-band top, the formation energies, in the order in which the donors would pin it, are −2.30 eV for interstitial H (+), −3.91 eV for As on H (2+), −3.84 eV for the O vacancy (2+), −7.59 eV for the As₂O₇ vacancy (4+), −3.31 eV for N on H (2+), −4.83 eV for interstitial Sc (3+), −1.58 eV for H on O (+), −2.80 eV for As on Sc (2+), −2.70 eV for interstitial Sc (2+, spin 1/2), −4.03 eV for interstitial As (3+), −4.38 eV for As on H (4+), −0.81 eV for the O vacancy (+, spin 1/2), −0.51 eV for As on H (+, spin 1/2), −0.27 eV for As on Sc (+, spin 1/2), −0.26 eV for the N vacancy (+), −0.06 eV for As on O (+), 0.04 eV for interstitial N (+), 0.44 eV for N on H (+, spin 1/2), 1.89 eV for O on H (+) and 8.02 eV for O on As (+, spin 1). For the N vacancy (3+), interstitial N (3+), a lower form of interstitial As (3+), interstitial As (2+), a lower form of O on H (+), O on Sc (+), N on H (4+), H on N (2+), Sc on O (+), Sc on O (3+), Sc on O (5+), Sc on N (2+), Sc on N (4+), Sc on N (6+), a lower form of As on O (+), As on O (3+), As on O (5+), As on O (2+) and a lower form of As on H (4+) there is only a rough estimate from PBEsol, by which each would pin the Fermi level later. Interstitial H (+) has 1 O at 1.03 Å.", "n-type limit: not settled, since a calculation gave no energy for the As vacancy (5−) and H on As (4−) and the whole cell rearranged around one form of Sc on As (2−), which might pin first. The structures that did settle put it at 1.44 eV or more, counted from the conduction-band bottom into the gap. With the Fermi level at that value, the NH₄ vacancy (−) costs nothing. This is in the same growth. The limit depends on how stable solid ScAsO₄·H₂O really is, for which only a predicted structure was used.", "In that growth, with the Fermi level at the conduction-band bottom, the formation energies, in the order in which the acceptors would pin it, are −1.44 eV for the NH₄ vacancy (−), −2.64 eV for interstitial O (2−), −1.96 eV for Sc on As (2−), −0.95 eV for the H vacancy (−), −1.58 eV for H on Sc (2−), −2.01 eV for interstitial N (3−), −0.65 eV for interstitial H (−), −1.78 eV for the Sc vacancy (3−), −1.31 eV for As on O (3−), −0.38 eV for N on O (−), −0.52 eV for N on H (2−), −0.83 eV for O on As (5−), −0.05 eV for N on Sc (3−, spin 1/2), 0.13 eV for interstitial N (2−, spin 1/2), 0.77 eV for O on As (4−, spin 1/2), 1.04 eV for O on Sc (4−, spin 1/2), 1.13 eV for N on Sc (2−), 0.64 eV for interstitial N (−), 2.07 eV for O on Sc (3−), 0.74 eV for O on H (−), 0.78 eV for interstitial O (−, spin 1/2), 1.64 eV for the Sc vacancy (2−, spin 1/2), 3.01 eV for O on As (3−), 1.07 eV for As on O (−), 1.23 eV for the N vacancy (−), 1.51 eV for Sc on As (−, spin 1/2), 3.89 eV for O on Sc (2−, spin 1/2), 2.41 eV for H on Sc (−, spin 1/2), 4.76 eV for N on Sc (−, spin 1/2), 7.12 eV for O on Sc (−) and 7.62 eV for O on As (−). For the N vacancy (3−), a lower form of O on H (−), O on H (3−), a lower form of O on Sc (3−), O on Sc (5−), a lower form of O on As (3−), O on As (7−), a lower form of O on As (4−, spin 1/2), N on H (4−), N on H (−), N on Sc (4−), N on Sc (6−), Sc on O (−), Sc on O (3−), Sc on N (2−), a lower form of As on O (3−), As on O (2−) and As on O (4−) there is only a rough estimate from PBEsol, by which each would pin the Fermi level later. Around the NH₄ vacancy (−), its 8 nearest O (at first 2.82 to 3.43 Å away) move about 0.05 Å outwards, counted from where the ion's middle was.", "Interstitial As (5+), interstitial As (4+), O on H (3+), O on Sc (3+), N on Sc (2+) and As on O (7+) are left out, since each doesn't hold that charge here, and takes electrons from the valence band or from distant atoms. O on H (2+), O on As (3+), O on As (2+), As on H (3+), O on As (2−) and Sc on N (4−) are left out, since each gave no energy, so a limit may in truth lie deeper in the gap. Whether a defect holds a charge was tested only in PBEsol or r²SCAN, so a state that is left out might be held with the Fermi level between r²SCAN's band edge and HSE06's. One of the runs for each of interstitial N (3+), O on H (3+), O on Sc (+), O on Sc (3+), N on H (2+), N on H (4+), N on Sc (2+), As on O (7+), O on As (5−), N on H (4−) and N on Sc (6−) gave no usable energy, so a cheaper form may have been missed.", "The remaining notes are on the crystal's structure and ground state.", "Learned potentials relaxed some other structures of this formula and put them higher, and DFT didn't calculate them, so one may still be lower."]}, "run_times": {"this_property": ["Our DFT code, r²SCAN single point, 2 runs (60 atoms): 6 s (16 k-points) and 25 s (60 k-points) on 16 vCPUs.", "Our DFT code, HSE06 single point (60 atoms, 8 k-points): 3.4 min on 32 vCPUs (Intel Xeon).", "Our DFT code, r²SCAN single point with band energies (60 atoms, 36 k-points, bands at 4 k-points): 23 s on 16 vCPUs (Intel Xeon).", "Our DFT code, r²SCAN DFPT Γ-point phonons, permittivity and Born charges with their ground state (60 atoms, 16 k-points, further k-points of its own for the field's response): 6.0 min on 16 vCPUs (Intel Xeon).", "pydefect, finite-size charge corrections, 285 runs: 2 to 4 s each on 4 vCPUs, summing to 11 min.", "Our DFT code, r²SCAN DFPT permittivity and Born charges with their ground state (60 atoms, 16 k-points, further k-points of its own for the field's response): 48 s on 16 vCPUs (Intel Xeon).", "Our DFT code, RPA@r²SCAN dielectric matrix at one q-point with its ground state (60 atoms, 1 k-point, 2,970 empty bands, 100 eV screening cutoff): 2.4 min on 16 vCPUs (Intel Xeon).", "Our DFT code, DD-RSH-CAM single point (60 atoms, 8 k-points): 2.0 min on 32 vCPUs (Intel Xeon).", "Its runs, timed or not, include those on the perfect crystal, and any on an element, but not those behind its hull of competing phases."]}}